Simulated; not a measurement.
{"formula": "YAl3(BO3)4", "space_group": "R32", "property": "point defect", "of": {"defect": "Al on Y's site"}, "method": {"name": "HSE06 supercell at one k-point, with the atoms held where r²SCAN left them after a search in PBEsol, and corrected for its size", "program": "VASP 6.6.1, with our DFT code for the band gap and the permittivities, and pydefect 0.10.1 for the correction", "known_error": "This sort of defect wasn't checked systematically, but donors' levels deeper than 0.1 eV were 0.3 eV from measured ones on average, and anion vacancies' 0.5 eV."}, "notes": ["Charges from +2 to −2 were calculated, in a supercell of 120 atoms whose images lie 11.0 Å apart. There, at one mean-value k-point, away from Γ, VASP relaxed 15 defect structures with PBEsol, and then, with r²SCAN, the best at each charge that the defect held. A relaxation stops, often at its first step in the second functional, once it is predicted to gain under 4 meV more in the first or 8 meV in the second, and that gain is counted. One that runs out of steps may have up to 50 meV left. The size correction (after Kumagai and Oba) uses a static permittivity of 9.8 to 10.9 by axis.", "An electron that might trap itself beside it wasn't sought.", "The remaining notes are on the crystal's structure and ground state.", "The gap in r²SCAN is typically 20 to 30% too narrow, by our tests."], "caution": "Some of these results are doubtful; see the notes after them.", "values": {"stable_charges": null, "transition_levels": null}, "structure": {"cell": {"a": 9.286, "c": 7.225}, "sites": [["Y", "3a", 0, 0, 0], ["Al", "9d", 0.4442, 0, 0], ["B", "3b", 0, 0, 0.5], ["B", "9e", 0.557, 0, 0.5], ["O", "9e", 0.1488, 0, 0.5], ["O", "9e", 0.4087, 0, 0.5], ["O", "18f", 0.0331, 0.816, 0.1881]], "relaxed_in": "r²SCAN", "starting_structure": "a calculated one from the Materials Project"}, "ground_state": {"method": "r²SCAN", "program": "our DFT code", "energy_above_hull_meV_per_atom": 0, "magnetic_order": "none"}, "notes_on_the_results": {"notes": ["VASP then ran HSE06 on four of the defect's structures and on the perfect cell, with the atoms held. Those are the states that were stable in r²SCAN or might become so, and the hybrid hasn't tested any other charge. The valence-band top is the perfect cell's highest level, moved by r²SCAN's step from its k-point to the true top, and the gap of 7.4 eV is HSE06's by our DFT code.", "Its levels in HSE06 aren't settled, since the study in r²SCAN, with self-interaction taken out, traps a hole on it, and the hybrid binds it less than that study does, and by under 0.6 eV if at all, on a structure from that study.", "Counting from the valence-band top, the study from r²SCAN's energies, in the same gap, has (+1/0) at 0.95 eV; (0/−1) at 6.12 eV; (−1/−2) at 6.75 eV. That study's energy at a charge of +1 isn't plain r²SCAN's, whose self-interaction tends to spread a carrier. The trapped hole's energy is taken from its orbital, as calculated in the same structure without that carrier. Not all of that study's levels are settled.", "These further numbers aren't settled. By HSE06's own states, at +1, 0, −1 and −2, (+1/0) lies 0.28 eV above the valence-band top, (0/−1) lies 1.39 eV below the conduction-band bottom and (−1/−2) lies 1.05 eV below the conduction-band bottom."]}, "run_times": {"this_property": ["Our DFT code, r²SCAN single point (20 atoms, 4×4×4 k-mesh): 9 s on 4 vCPUs (AMD EPYC).", "Our DFT code, HSE06 single point with band energies (20 atoms, 28 k-points, bands at 4 k-points): 42 s on 16 vCPUs (AMD EPYC).", "Our DFT code, r²SCAN single point with band energies (20 atoms, 100 k-points, bands at 4 k-points): 10 s on 4 vCPUs (AMD EPYC).", "Our DFT code, r²SCAN DFPT Γ-point phonons, permittivity and Born charges with their ground state (20 atoms, 4×4×4 k-mesh, further k-points of its own for the field's response): 20 s on 16 vCPUs (AMD EPYC).", "pydefect, finite-size charge corrections, 23 runs: 2 to 4 s each on 4 vCPUs, summing to 58 s.", "Its runs, timed or not, include those on the perfect crystal, and the semilocal search for the defect's structures."]}}